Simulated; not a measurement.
{"formula": "BaTiO3", "space_group": "P4mm", "property": "a dopant's or impurity's charge states, levels and formation energy", "of": {"defect": "Sr on Ba's site"}, "series": ["Guests on Ba's site in BaTiO3 (P4mm)", "Sr on Ba's site in different crystals"], "results": {"r²SCAN": {"method": {"name": "r²SCAN supercell at one k-point, searched from several starting structures in PBEsol, corrected for its size, and set against HSE06's band edges, with the energies of the states that are stable or nearly so from a larger supercell of 130 atoms", "program": "VASP 6.6.1 for the supercells and the alignment of the band edges, and our DFT code for the host's permittivities, gap in HSE06 and competing phases, with our own scripts for the search, the relaxations and the size correction", "known_error": "As it's run here, against 16 measured levels of s and p elements on a site (12 in Si or Ge), this method was 0.09 eV off on average, or 7% of the gap (34% at worst), where guessing mid-gap is 31% off. That passed our mark. It gave no value for 2 more. The tests of the method as it's run here weren't blind: the calculation, and our rules for which values count, were refined after results on those cases had been seen, though nothing was fitted to them. Formation energies were checked only for 8 interstitial 3d metals in Si, and were 0.43 eV (16%) from measured ones on average, and mostly too low.", "formation_energies": "They are VASP's, all raised by 0.20 eV, which is our DFT code's difference from it on single points at a charge of 0, each with its own elements. That is because VASP's PAW files here are lighter. At a charge of +2 the shifted energy still lies about 0.21 eV above our DFT code's."}, "values": {"host_band_gap_in_HSE06_eV": 3.31, "stable_charges": [0], "further_charges_may_be_stable": true, "transition_levels": [], "formation_energy_with_fermi_level_at_valence_band_top_eV": {"0": 0.09}, "formation_energy_with_fermi_level_in_mid_gap_eV": 0.09, "growth_for_these_energies": {"favours_the_defect": "most", "chemical_potentials_from_elements_at_0_K_eV": {"Sr": -5.08, "Ba": -4.86}, "in_equilibrium_with": ["solid SrTiO₃ from the Materials Project"]}}, "bader_charges": {"method": "Bader's partition of r²SCAN's density in our DFT code, on VASP's structures and spins, in units of e. They are usually much smaller than formal charges.", "by_the_cell's_charge": {"+2": {"guest": 1.65, "atom_that_it_replaces": 1.57, "nearest_neighbours": [{"element": "O", "mean_charge": -1.17, "in_the_perfect_crystal": -1.29}]}, "0": {"guest": 1.64, "atom_that_it_replaces": 1.57, "nearest_neighbours": [{"element": "O", "count": 12, "mean_charge": -1.29, "in_the_perfect_crystal": -1.29}]}}}, "second_code": {"method": "Our DFT code repeated the stable states in r²SCAN as single points on VASP's structures and spins, with its own PAW files and its own energies of the elements. It then searched each for a lower electronic state, with the spin free and the atoms held. The structures, the band edges, any change in a larger supercell and any hydrogen-like estimate are taken from the first calculation, so those aren't checked.", "formation_energy_from_the_elements_in_mid_gap": {"dft_eV": -0.13, "difference_as_percent": 60.6}, "search_by_charge": {"+2": "It found no state more than 0.05 eV lower.", "0": "It found no state more than 0.05 eV lower."}}}, "HSE06": {"method": {"name": "HSE06 supercell at one k-point, with the atoms relaxed from where r²SCAN left them after a search in PBEsol, and corrected for its size, with r²SCAN's changes of energy in a larger supercell of 130 atoms", "program": "Our DFT code, after the semilocal runs in VASP 6.6.1, with our own scripts for the search, the relaxations and the size correction", "known_error": "As it's run here, against 18 measured levels of s and p elements on a site (13 in Si or Ge), this method was 0.08 eV off on average, or 9% of the gap (36% at worst), and mostly too high, where guessing mid-gap is 32% off. That passed our mark. The tests of the method as it's run here weren't blind: the calculation, and our rules for which values count, were refined after results on those cases had been seen, though nothing was fitted to them."}, "values": {"host_band_gap_eV": 3.35, "stable_charges": [0], "further_charges_may_be_stable": true, "transition_levels": []}}, "DD-RSH-CAM": {"method": {"name": "DD-RSH-CAM supercell at one k-point, with the atoms relaxed from where r²SCAN left them after a search in PBEsol, and corrected for its size, with r²SCAN's changes of energy in a larger supercell of 130 atoms", "program": "Our DFT code, after the semilocal runs in VASP 6.6.1, with our own scripts for the search, the relaxations and the size correction", "known_error": "As it's run here, against 16 measured levels of s and p elements on a site (13 in Si or Ge), this method was 0.10 eV off on average, or 10% of the gap (42% at worst), and mostly too high, where guessing mid-gap is 31% off. That passed our mark. It gave no value for 2 more. The tests of the method as it's run here weren't blind: the calculation, and our rules for which values count, were refined after results on those cases had been seen, though nothing was fitted to them."}, "values": {"host_band_gap_eV": 4.31, "stable_charges": [0], "further_charges_may_be_stable": true, "transition_levels": []}}}, "formation_energy_from_the_elements_in_mid_gap": {"about": "The guest comes from its element at 0 K, and any atom that it replaces returns to its own, so no compound limits their chemical potentials. The Fermi level is in the middle of HSE06's gap, and each method has its own lowest charge there. The elements have r²SCAN's structures and magnetic orders in each method, but for weak moments and moves worth under 0.05 eV, and any change that r²SCAN found in a larger supercell is added in each. Unless it's noted otherwise, the r²SCAN and rev-vdW-DF2 values are VASP's, shifted by our DFT code's difference from it on single points in r²SCAN. The HSE06 value comes from the same code and supercells as its levels, with no dispersion forces. The rev-vdW-DF2 value comes from single points in VASP on r²SCAN's structures and spins, at each charge within 0.5 eV of the lowest in r²SCAN. HSE06's and rev-vdW-DF2's formation energies haven't been checked against measurements.", "r²SCAN": {"program": "VASP, shifted towards our DFT code", "charge": 0, "energy_eV": -0.13}, "HSE06": {"program": "our DFT code", "charge": 0, "energy_eV": -0.13, "by_charge_with_fermi_level_at_valence_band_top_eV": {"0": -0.13}}, "rev-vdW-DF2": {"program": "VASP, shifted towards our DFT code", "charge": 0, "energy_eV": -0.05}, "agreement": {"on_the_sign": "too near zero to tell", "spread_eV": 0.08, "spread_as_percent_of_the_mean_size": 77}}, "explaining_quantities": {"about": "These are for the first supercell, and the charges that came out stable, except those whose energy is only an estimate. Each functional relaxes from the last one's structure, and stops once it's predicted to gain under 8 meV more (16 in r²SCAN, after its first step), so distances may be a few hundredths of an Å off its own minimum, or still the last one's. One k-point can split bonds that should be equal, by as much as 6% for a soft centre in a narrow gap, and so a splitting of that size doesn't show a real distortion. A guest's move off its site may be false too. Orbitals are Kohn–Sham ones at the supercell's one k-point, which misses the band edges, and count from that functional's own valence-band top with no correction for the cell's charge, so they aren't transition levels. The nearest atoms needn't all be bonded.", "host_band_edges_on_r²SCAN's_structure_with_the_mean_potentials_aligned": {"r²SCAN": {"valence_band_top_eV": 0.0, "conduction_band_bottom_eV": 2.18}, "HSE06": {"valence_band_top_eV": -0.72, "conduction_band_bottom_eV": 2.58}}, "r²SCAN": {"moments_and_shares": "within VASP's atomic spheres", "nearest_atoms_of_the_replaced_atom_Å": {"O": [2.8, 2.8, 2.81, 2.81, 2.81, 2.81, 2.81, 2.81, 2.91, 2.91, 2.92, 2.92]}, "by_charge": {"+2": {"is_settled": false, "nearest_atoms_Å": {"O": [2.48, 2.61, 2.64, 2.66, 2.66, 2.7, 2.7, 2.75, 2.99, 3.01, 3.02, 3.1]}, "guest_off_its_site_Å": 0.2, "largest_move_of_a_host_atom_Å": 1.21, "the_cell's_moment_μB": 0, "highest_filled_orbital": {"eV": -0.3, "percent_on_the_guest": 0}, "lowest_empty_orbital": {"eV": 2.54, "percent_on_the_guest": 0}}, "0": {"no_atom_moved_in_this_functional": true, "nearest_atoms_Å": {"O": [2.69, 2.7, 2.7, 2.71, 2.76, 2.77, 2.78, 2.78, 2.97, 2.97, 2.98]}, "guest_off_its_site_Å": 0.09, "largest_move_of_a_host_atom_Å": 0.05, "the_cell's_moment_μB": 0, "highest_filled_orbital": {"eV": -0.21, "percent_on_the_guest": 0}, "lowest_empty_orbital": {"eV": 2.53, "percent_on_the_guest": 0}}}}, "HSE06": {"moments_and_shares": "Hirshfeld's and Voronoi's, in our DFT code", "nearest_atoms_of_the_replaced_atom_Å": {"O": [2.78, 2.79, 2.79, 2.79, 2.81, 2.81, 2.82, 2.82, 2.93, 2.93, 2.93, 2.94]}, "by_charge": {"+2": {"is_settled": false, "nearest_atoms_Å": {"O": [2.5, 2.61, 2.65, 2.65, 2.67, 2.72, 2.73, 2.78, 3.01, 3.02, 3.05, 3.13]}, "guest_off_its_site_Å": 0.18, "largest_move_of_a_host_atom_Å": 1.24, "the_cell's_moment_μB": 0, "highest_filled_orbital": {"eV": -0.32, "percent_on_the_guest": 0}, "lowest_empty_orbital": {"eV": 3.82, "percent_on_the_guest": 0}}, "0": {"nearest_atoms_Å": {"O": [2.68, 2.69, 2.69, 2.69, 2.77, 2.78, 2.78, 2.78, 2.98, 2.99, 2.99, 3.0]}, "guest_off_its_site_Å": 0.09, "largest_move_of_a_host_atom_Å": 0.05, "the_cell's_moment_μB": 0, "highest_filled_orbital": {"eV": -0.22, "percent_on_the_guest": 0}, "lowest_empty_orbital": {"eV": 3.74, "percent_on_the_guest": 0}}}}, "DD-RSH-CAM": {"moments_and_shares": "Hirshfeld's and Voronoi's, in our DFT code", "nearest_atoms_of_the_replaced_atom_Å": {"O": [2.78, 2.79, 2.79, 2.79, 2.81, 2.81, 2.82, 2.82, 2.93, 2.93, 2.93, 2.94]}, "by_charge": {"+2": {"is_settled": false, "nearest_atoms_Å": {"O": [2.51, 2.6, 2.64, 2.65, 2.66, 2.72, 2.72, 2.79, 3.02, 3.03, 3.04, 3.12]}, "guest_off_its_site_Å": 0.18, "largest_move_of_a_host_atom_Å": 1.25, "the_cell's_moment_μB": 0, "highest_filled_orbital": {"eV": -0.32, "percent_on_the_guest": 0}, "lowest_empty_orbital": {"eV": 4.82, "percent_on_the_guest": 0}}, "0": {"nearest_atoms_Å": {"O": [2.67, 2.69, 2.69, 2.69, 2.77, 2.78, 2.79, 2.79, 2.99, 2.99, 3.0, 3.0]}, "guest_off_its_site_Å": 0.09, "largest_move_of_a_host_atom_Å": 0.05, "the_cell's_moment_μB": 0, "highest_filled_orbital": {"eV": -0.21, "percent_on_the_guest": 0}, "lowest_empty_orbital": {"eV": 4.74, "percent_on_the_guest": 0}}}}}, "structure": {"host": {"relaxed_in": "r²SCAN", "relaxed_by": "our DFT code", "cell": {"a": 3.972, "c": 4.113}, "sites": [["Ba", "1a", 0, 0, 0], ["Ti", "1b", 0.5, 0.5, 0.4818], ["O", "1b", 0.5, 0.5, 0.0394], ["O", "2c", 0.5, 0, 0.5223]], "starting_structure": "a measured one from the Crystallography Open Database"}, "defect_in_r²SCAN": {"supercell_vectors_Å": [[-3.972, -7.944, -4.113], [3.972, -7.944, 4.113], [-7.944, 3.972, 4.113]], "the_16_nearest_atoms_from_the_guest_by_charge_Å": {"+2, not settled": [["O", -0.65, 1.01, 2.17], ["O", 1.92, 0.03, -1.77], ["O", -1.98, 0.02, -1.75], ["O", -0.03, 2.0, -1.75], ["O", -0.03, -1.97, -1.78], ["O", 1.91, -1.88, 0.34], ["O", 1.84, 1.94, 0.41], ["O", -1.95, -1.91, 0.32], ["O", -2.1, 2.1, 0.27], ["O", -1.88, 0.16, 2.34], ["O", -0.03, -1.92, 2.33], ["O", 1.98, 0.03, 2.39], ["Ti", 1.87, -1.94, -1.96], ["Ti", 1.9, 2.02, -1.92], ["Ti", -2.06, -1.9, -1.92], ["Ti", 1.94, -1.87, 2.17]], "0": [["O", -1.95, 0.01, -1.85], ["O", 1.97, 0.0, -1.85], ["O", 0.01, -1.96, -1.86], ["O", 0.0, 1.97, -1.86], ["O", -1.94, -1.94, 0.22], ["O", 1.96, -1.95, 0.22], ["O", -1.95, 1.96, 0.22], ["O", 1.96, 1.96, 0.22], ["O", 0.01, -1.96, 2.22], ["O", -1.97, 0.01, 2.23], ["O", 0.01, 1.98, 2.21], ["O", 1.98, 0.01, 2.22], ["Ti", 1.98, -1.97, -2.02], ["Ti", -1.98, -1.97, -2.03], ["Ti", 1.97, -1.96, 2.06], ["Ti", -1.97, 1.99, -2.03]]}}}, "notes": {"on all the methods": ["By its imaginary polar vibration the perfect crystal would distort at 0 K, and these numbers are for the undistorted form.", "Charges from +2 to −2 were calculated, in a supercell of 60 atoms whose images lie 9.8 Å apart. There, at one mean-value k-point, away from Γ, VASP relaxed 45 defect structures with PBEsol, and then, with r²SCAN, the best at each charge that the defect held. A relaxation stops, often at its first step in the second functional, once it is predicted to gain under 4 meV more in the first or 8 meV in the second (16 after its first step), and that gain is counted. One that runs out of steps may have up to 50 meV left. The size correction (after Kumagai and Oba) uses a static permittivity taken as 21 to over 200 by axis. In our DFT code's perturbation theory with r²SCAN a polar vibration is imaginary, at 130i cm⁻¹, so the crystal has no static permittivity of its own, and that vibration is taken as real and very soft. Of the structures in PBEsol, 16 began from random distortions, at charges of +2 and 0, and eleven of these came to no usable end. Where PBEsol left other forms near the best there, the lowest few were relaxed in r²SCAN too. That stage found no clearly lower state that is counted.", "An electron that might trap itself beside it wasn't sought.", "This Sr has no valence electron left to give once the defect's charge is 0, so at +2 the further holes are on the host's atoms.", "Only the nearest neighbours are listed, so longer bonds may be left out.", "Every value leaves out spin–orbit coupling, which in r²SCAN hardly changes the host's gap.", "The host was relaxed with its symmetry kept. On a coarser k-mesh that both codes took, VASP's gap with the supercell's PAW files differs from our DFT code's in HSE06 by −0.095 eV (−2.9%), and in DD-RSH-CAM by −0.104 eV (−2.4%). The conduction-band bottom is set by our DFT code's gap, so depths below it from VASP's cells would change by as much against VASP's own.", "DD-RSH-CAM's share of exact exchange comes from the electronic permittivity in r²SCAN, and wasn't made self-consistent. Fitted to the screening in the random-phase approximation on r²SCAN's bands, its inverse range is 1.45 Å⁻¹.", "The search can still miss a lower structure. In 91 settled defects of a random sample, twelve further random starting structures at each charge that they held lowered the least energy at some Fermi level by over 0.1 eV in 11, in r²SCAN's first supercell. The median of those falls was 0.4 eV (17% of the gap), and the largest 1.9 eV. Counting unstable charges too, 27 of 424 states fell by over 0.1 eV. This record's values include no such further random structures.", "To scale any error here, 0.1 eV is 3% of this crystal's gap in HSE06. The tests and other runs of ours that the methods' notes cite mostly used earlier builds of the programs."], "on r²SCAN": ["Aligned by the mean electrostatic potential, HSE06's valence-band top lies 0.73 eV below r²SCAN's, and its conduction-band bottom 0.40 eV above r²SCAN's, whose gap is 2.18 eV with the supercell's settings. Unless it is said below, a deep level stays put while those edges move, so its depth changes by that edge's shift.", "With r²SCAN, VASP also relaxed the states that are stable or nearly so in a larger supercell, of 130 atoms whose images lie 12.6 Å apart, and corrected them likewise. That changed their energies by 0.00 eV at +2, −0.01 eV at +1 with the hole trapped and −0.01 eV at 0. The results include those changes, while the structures and the relaxation that follows a capture are the first cell's. Any other charge takes the change of the nearest one that was repeated without a trapped carrier. Counting from the valence-band top, the first cell alone gave (+2/0) at 0.29 eV. Not all of that is settled.", "At a charge of 0, it has 12 O at 2.69 to 2.98 Å, where Ba had 12 O at 2.79 to 2.93 Å. At a charge of +2, it has 12 O at 2.48 to 3.10 Å, where Ba had 12 O at 2.79 to 2.93 Å, and one O atom has moved 1.2 Å off its site, and two O have formed a bond of 1.51 Å.", "The following capture's numbers are only for information, and aren't settled, since the energy of one of its two charges isn't. At a charge of +1 the defect can capture an electron from the conduction-band bottom, which frees 3.09 eV. The atoms then move, by 1.3 amu^½ Å in mass-weighted distance, and give 0.65 eV to phonons, so the emission peaks at 2.44 eV. Of that relaxation, 0.30 eV is the correction for the cell's size, mostly for the ions' polarisation beyond it. The motion and its forces are only those within the cell. By the forces that set off that motion, the phonons' mean energy is 61 meV, and so the Huang–Rhys factor is 11. That makes the band 0.47 eV wide at half its height in the cold, and 0.52 eV at 300 K. The two states' parabolas cross 2.3 eV up, which is the classical barrier to capture without light. Any error in HSE06's gap passes into these energies. This capture is at the level (+1/0), 0.22 eV above the valence-band top and 3.09 eV below the conduction-band bottom. That isn't among the levels above, since the state at a charge of +1 misses being stable by 0.07 eV where it comes nearest. In that state the hole traps itself. 47% of its orbital is on one O, with 35% in all on four more O nearby. The first O's 2 bonds to Ti, of 1.96 to 2.00 Å, lengthen by between 0.07 and 0.10 Å, its 3 bonds to Ba, of 2.79 to 2.93 Å, lengthen by between 0.00 and 0.04 Å, and its bond to Sr, of 2.97 Å, hardly changes.", "At a charge of +2, but for the move of the valence-band top to HSE06's, holes are bound hardly more deeply than in the perfect crystal, if at all, and may lie on the host. So that charge isn't counted. Whether a charge more positive than 0 is stable isn't known, since that turns on an energy that this method can't give.", "These numbers aren't settled, and are only for information. With the Fermi level at the valence-band top, the formation energy came out at −0.48 eV at a charge of +2 and −0.12 eV at +1. Counted from the valence-band top, the runs put the level (+2/0) at 0.29 eV.", "O₂ is taken as no richer than at 1000 K and 1 bar, and all else is at 0 K.", "In such a compound of Ti, HSE06's gap may be too wide as well as too narrow, and the levels' depths err with it. The edges' error also passes into the formation energies of charged states, and of those with a shallow or localised carrier.", "The chemical potentials rest on energies at 0 K in r²SCAN, by our DFT code, of the elements, the host and any competing phases, each relaxed within its symmetry and searched for lower magnetic states in small cells. Those phases were picked from lists of known and predicted crystals by earlier calculations and learned potentials' estimates, so one may have been missed. Unmeasured cells that seem to be only the host with a little of the guest weren't counted.", "The formation energy depends only on the difference between the two chemical potentials, and other pairs may give the same.", "Between the charges +2 and 0 this Sr's Bader charge changes by only 0.01 e, so the carriers that make that difference probably lie mostly on the host's atoms."], "on HSE06": ["Our DFT code then relaxed the perfect cell and three of the defect's structures in HSE06, on the same lattice. The perfect cell's atoms moved by up to 0.03 Å, which gained 0.16 eV, and the defect's structures were given the same moves beforehand. The valence-band top and the gap of 3.35 eV are HSE06's by our DFT code for the crystal's own cell, whose atoms were relaxed likewise, but on a k-mesh and with its symmetry kept. That widened the gap by 0.04 eV.", "The study in r²SCAN has these doubts. At a charge of +2, but for the move of the valence-band top to HSE06's, holes are bound hardly more deeply than in the perfect crystal, if at all, and may lie on the host. So that charge isn't counted. Whether a charge more positive than 0 is stable isn't known, since that turns on an energy that this method can't give. The hybrid started only from its structures, so a level beside a charge of +2 isn't settled here either.", "At a charge of +2, some of the holes are in a bond between the host's own O atoms. In HSE06 the lowest such bond that we found in the perfect crystal, calculated likewise, has its own level (+2/0) 0.46 eV above the valence-band top. The defect's state in HSE06 lies only 0.10 eV lower than it would with such holes in such bonds far away, so they are taken as the host's, and that method counts no charge from +2 up. Whether a charge more positive than 0 is stable isn't known.", "At each structure's end our DFT code searched for a lower electronic state, with the net spin free. The atoms were held in that search, so it can miss a state that is lower only once they have moved. For the states that count it found none more than 0.03 eV lower.", "With r²SCAN, VASP also relaxed the states that are stable or nearly so in a larger supercell, of 130 atoms whose images lie 12.6 Å apart, and corrected them likewise. That changed their energies by 0.00 eV at +2, −0.01 eV at +1 and −0.01 eV at 0. HSE06 wasn't run in that cell, and its energies at those charges are given the same changes. Any other charge takes the change of the nearest one that was repeated without a trapped carrier. Where its own hole is spread and not trapped, that state takes the change of the one without it.", "As the Fermi level rises through the gap, the defect's charge seems to go from +2 to 0. (+2/0) isn't settled, and came out 0.51 eV above the valence-band top and 2.84 eV below the conduction-band bottom. It takes more than one electron at once (negative U), and there the charge +1 lies 0.28 eV higher. No negative state was found to be stable in the gap.", "Counting from the valence-band top, the study from r²SCAN's energies, in HSE06's gap of 3.31 eV on r²SCAN's structure, has (+2/0) at 0.29 eV. Not all of that study's levels are settled.", "At a charge of 0, it has 12 O at 2.68 to 3.00 Å, where Ba had 12 O at 2.78 to 2.94 Å. At a charge of +2, it has 12 O at 2.50 to 3.13 Å, where Ba had 12 O at 2.78 to 2.94 Å, and one O atom has moved 1.2 Å off its site, and two O have formed a bond of 1.46 Å.", "The defect's own relaxation in HSE06 gained 0.08 eV at +2, 0.06 eV at +1 and 0.00 eV at 0.", "The following capture's numbers are only for information, and aren't settled, since one of its two states isn't counted as stable. At a charge of +2 the defect can capture an electron from the conduction-band bottom, which frees 2.56 eV. Its luminescence isn't settled, since with the atoms held the charge of +1 didn't stay on the defect, so these numbers are only for information. Of that relaxation, 0.14 eV is the correction for the cell's size, mostly for the ions' polarisation beyond it. The motion and its forces are only those within the cell. Any error in HSE06's gap passes into these energies. So this capture's relaxation may include a step from one well to another, which one pair of parabolas doesn't describe, and no phonon energy, Huang–Rhys factor, barrier or width is given. This capture is at the level (+2/+1), 0.79 eV above the valence-band top and 2.56 eV below the conduction-band bottom. That isn't among the levels above, since the state at a charge of +1 misses being stable by 0.28 eV where it comes nearest. In that state, with one unpaired electron and 63% of the atoms' spin on one O, it has 12 O at 2.66 to 3.02 Å, where Ba had 12 O at 2.78 to 2.94 Å.", "In such a compound of Ti, HSE06's gap may be too wide as well as too narrow, and the levels' depths err with it."], "on DD-RSH-CAM": ["Our DFT code then relaxed the perfect cell and three of the defect's structures in DD-RSH-CAM, on the same lattice. The perfect cell's atoms moved by up to 0.04 Å, which gained 0.24 eV, and the defect's structures were given the same moves beforehand. The valence-band top and the gap of 4.31 eV are DD-RSH-CAM's by our DFT code for the crystal's own cell, whose atoms were relaxed likewise, but on a k-mesh and with its symmetry kept. That widened the gap by 0.05 eV. DD-RSH-CAM's share of exact exchange falls from 100% at short range to 18% at long range, which is the inverse of the crystal's electronic permittivity, and is half way between at 0.3 Å. Where a band edge is made of d levels whose shell isn't full, DD-RSH-CAM's gap can be far too wide: by 1 to 3 eV in the monoxides from MnO to NiO (Liu et al., 2020, J. Phys.: Condens. Matter 32, 015502). In our tests it is 0.7 eV too wide in TiO₂, whose shell is empty, and in LiCoO₂, whose cobalt has no moment, it is 6.5 eV where HSE06 gives 4.2.", "The study in r²SCAN has these doubts. At a charge of +2, but for the move of the valence-band top to HSE06's, holes are bound hardly more deeply than in the perfect crystal, if at all, and may lie on the host. So that charge isn't counted. Whether a charge more positive than 0 is stable isn't known, since that turns on an energy that this method can't give. The hybrid started only from its structures, so a level beside a charge of +2 isn't settled here either.", "At a charge of +2, some of the holes are in a bond between the host's own O atoms. In DD-RSH-CAM the lowest such bond that we found in the perfect crystal, calculated likewise, has its own level (+2/0) 1.06 eV above the valence-band top. The defect's state in DD-RSH-CAM lies only 0.10 eV lower than it would with such holes in such bonds far away, so they are taken as the host's, and that method counts no charge from +2 up. Whether a charge more positive than 0 is stable isn't known.", "At each structure's end our DFT code searched for a lower electronic state, with the net spin free. The atoms were held in that search, so it can miss a state that is lower only once they have moved. For the states that count it found none more than 0.03 eV lower.", "With r²SCAN, VASP also relaxed the states that are stable or nearly so in a larger supercell, of 130 atoms whose images lie 12.6 Å apart, and corrected them likewise. That changed their energies by 0.00 eV at +2, −0.01 eV at +1 and −0.01 eV at 0. DD-RSH-CAM wasn't run in that cell, and its energies at those charges are given the same changes. Any other charge takes the change of the nearest one that was repeated without a trapped carrier. Where its own hole is spread and not trapped, that state takes the change of the one without it.", "As the Fermi level rises through the gap, the defect's charge seems to go from +2 to 0. (+2/0) isn't settled, and came out 1.11 eV above the valence-band top and 3.21 eV below the conduction-band bottom. It takes more than one electron at once (negative U), and there the charge +1 lies 0.13 eV higher. No negative state was found to be stable in the gap.", "Counting from the valence-band top, the study from r²SCAN's energies, in HSE06's gap of 3.3 eV, has (+2/0) at 0.29 eV. That puts (+2/0) 3.02 eV below HSE06's conduction-band bottom. Not all of that study's levels are settled.", "At a charge of 0, it has 12 O at 2.67 to 3.00 Å, where Ba had 12 O at 2.77 to 2.95 Å. At a charge of +2, it has 12 O at 2.51 to 3.12 Å, where Ba had 12 O at 2.77 to 2.95 Å, and one O atom has moved 1.3 Å off its site, and two O have formed a bond of 1.44 Å.", "The defect's own relaxation in DD-RSH-CAM gained 0.14 eV at +2, 0.16 eV at +1 and 0.00 eV at 0.", "The following capture's numbers are only for information, and aren't settled, since one of its two states isn't counted as stable. At a charge of +2 the defect can capture an electron from the conduction-band bottom, which frees 3.08 eV. Its luminescence isn't settled, since with the atoms held the charge of +1 didn't stay on the defect, so these numbers are only for information. The atoms then move, by 6.3 amu^½ Å in mass-weighted distance, and give 3.23 eV to phonons, which is more than that, so it gives off no light. Of that relaxation, 0.14 eV is the correction for the cell's size, mostly for the ions' polarisation beyond it. The motion and its forces are only those within the cell. Any error in DD-RSH-CAM's gap passes into these energies. So this capture's relaxation may include a step from one well to another, which one pair of parabolas doesn't describe, and no phonon energy, Huang–Rhys factor, barrier or width is given. This capture is at the level (+2/+1), 1.24 eV above the valence-band top and 3.08 eV below the conduction-band bottom. That isn't among the levels above, since the state at a charge of +1 misses being stable by 0.13 eV where it comes nearest. In that state, with one unpaired electron and 74% of the atoms' spin on one O, it has 12 O at 2.64 to 3.03 Å, where Ba had 12 O at 2.77 to 2.95 Å."]}, "run_times": ["HSE06 single point, with a search for lower states, in our DFT code, 2 runs (60 atoms): 219 to 351 s each on 8 vCPUs (AMD EPYC, Intel Xeon).", "HSE06 relaxation, with a search for lower states, in our DFT code, 4 runs (60 atoms): 163 to 1,007 s each on 8 vCPUs (AMD EPYC, Intel Xeon).", "HSE06 band edges of the host in our DFT code (5 atoms): 8 s on 16 vCPUs (AMD EPYC).", "HSE06 relaxation of the host's own cell in our DFT code (5 atoms): 14 s on 8 vCPUs (AMD EPYC).", "HSE06 band edges of the host in our DFT code (5 atoms): 40 s on 8 vCPUs (Intel Xeon).", "DD-RSH-CAM single point, with a search for lower states, in our DFT code, 2 runs (60 atoms): 339 to 674 s each on 8 vCPUs (AMD EPYC, Intel Xeon).", "DD-RSH-CAM relaxation, with a search for lower states, in our DFT code, 5 runs (60 atoms): 299 to 2,192 s each on 8 vCPUs (AMD EPYC, Intel Xeon).", "DD-RSH-CAM band edges of the host in our DFT code (5 atoms): 9 s on 16 vCPUs (AMD EPYC).", "DD-RSH-CAM relaxation of the host's own cell in our DFT code (5 atoms): 21 s on 8 vCPUs (AMD EPYC).", "DD-RSH-CAM band edges of the host in our DFT code (5 atoms): 21 s on 8 vCPUs (AMD EPYC).", "HSE06 single point of a reference in our DFT code, 2 runs (1 atoms): 17 to 19 s each on 8 vCPUs (AMD EPYC).", "r²SCAN single point, with a search for lower states, in our DFT code, 3 runs (60 atoms): 29 to 39 s each on 8 vCPUs (AMD EPYC, Intel Xeon).", "r²SCAN single point of a reference in our DFT code, 2 runs (1 atoms): 2 to 3 s each on 8 vCPUs (AMD EPYC)."]}